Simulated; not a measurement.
{"formula": "CsSmS2", "space_group": "R-3m", "property": "surface energy and band edges", "of": {"face": "(1 0 -1 4)", "termination": "S, with CsSm at 0.26 Å beneath it as cut"}, "method": {"name": "r²SCAN+rVV10 on a slab, with HSE06 for the band edges that are marked so", "program": "our DFT code", "known_error": "In our tests on ten faces, ionisation energies were on average 0.4 eV off in HSE06 and 0.8 in r²SCAN, and up to 1.1 and 1.7 too low (MgO), and seven faces' affinities 0.3 and 0.4 eV off on average, and up to 0.9 and 1.2; the surface energy is untested."}, "notes": ["The band edges are the crystal's own, and leave out the face's states in the gap.", "The cut breaks 5.2 Cs–S (3.48 Å) and 5.2 Sm–S (2.82 Å) bonds per nm², for the two new faces together.", "The band edges leave out the 4f levels of Sm, which may really lie in the gap and set the ionisation energy or the affinity.", "The slab is bare and stoichiometric. A learned potential (PET-OMat) chose its cut and starting positions, from which r²SCAN+rVV10 relaxed it, with its middle held. A reconstruction may have been missed.", "The remaining notes are on the crystal's structure and ground state.", "Sm is calculated as trivalent, with its 4f electrons held in the core, so their moment and levels are left out. Its PAW file is pslibrary's, regenerated with an added f projector that was set by agreement with VASP.", "The gap in r²SCAN+rVV10 is usually too narrow, but the 4f levels that are left out, above all Pr's and Tb's, can really lie inside a wide gap, and make the real one narrower still."], "values": {"surface_energy_J_per_m2": 0.47, "ionisation_energy_eV": 4.73, "electron_affinity_eV": 2.33, "ionisation_energy_hse06_eV": 5.04, "electron_affinity_hse06_eV": 2.05, "gap_at_face_eV": 2.22, "filled_surface_states_above_valence_top_eV": 0.18, "tensile_surface_stress_averaged_over_directions_N_per_m": 0.5, "outer_atoms_move_out_from_slab_middle_A": {"S": -0.06}}, "structure": {"cell": {"a": 4.146, "c": 24.126}, "sites": [["Cs", "3a", 0, 0, 0], ["Sm", "3b", 0, 0, 0.5], ["S", "6c", 0, 0, 0.2288]], "relaxed_in": "r²SCAN+rVV10", "starting_structure": "a calculated one from the Materials Project", "slab": {"atoms": 28, "thickness_A": 21.6, "surface_cell": {"a": 4.15, "b": 9.36, "gamma": 90.0}}}, "ground_state": {"method": "r²SCAN+rVV10", "program": "our DFT code", "energy_above_hull_meV_per_atom": 0, "magnetic_order_without_4f_moments": "none"}, "run_times": {"this_property": ["The learned potential PET-OMat, first guess at the structure, which DFT may not use (4 atoms): 7 s on 4 vCPUs (AMD EPYC).", "The learned potential PET-OMat, screening and relaxations of candidate slabs, 3 runs (at most 128 atoms): from 19 s (1 face) to 92 s (13 faces) on 16 vCPUs, summing to 2.7 min.", "Our DFT code, r²SCAN+rVV10 relaxation in a fixed cell, 6 runs (cell with vacuum): from 44 s (28 atoms, 8 k-points, 4 steps) to 3.1 min (20 atoms, 8 k-points, 6 steps) on 16 vCPUs, summing to 12 min.", "Our DFT code, r²SCAN+rVV10 single point, 6 runs (cell with vacuum): from 33 s (28 atoms, 15 k-points) to 79 s (48 atoms, 9 k-points) on 16 vCPUs, summing to 5.1 min.", "Our DFT code, r²SCAN+rVV10 single point, 6 runs: from 11 s (8 atoms, 45 k-points) to 73 s (20 atoms, 6 k-points, cell with vacuum) on 4 vCPUs, summing to 3.2 min.", "Our DFT code, r²SCAN+rVV10 single point with band energies, 3 runs (cell with vacuum): from 53 s (24 atoms, 15 k-points, bands at 26 k-points) to 1.9 min (48 atoms, 9 k-points, bands at 20 k-points) on 16 vCPUs, summing to 3.8 min.", "Our DFT code, r²SCAN+rVV10 single point with band energies, 2 runs (4 atoms, bands at 1 k-point): 4 s (100 k-points) and 9 s (50 k-points) on 4 vCPUs.", "Our DFT code, HSE06 single point, 4 runs: from 17 s (4 atoms, 100 k-points) to 10 min (32 atoms, 4 k-points, cell with vacuum) on 16 vCPUs (AMD EPYC), summing to 14 min.", "Together these used 10 vCPU-hours.", "These runs were for 3 cuts of its faces together."]}}